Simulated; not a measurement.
{"formula": "Hf3ZrRu2", "space_group": "P4/mmm", "property": "Mössbauer parameters", "of": {"nucleus": "99Ru"}, "method": {"name": "r²SCAN", "program": "dft", "known_error": "In our tests its isomer shifts missed 11 measured ones by 0.06 mm/s on average, of a range of 1.9."}, "notes": ["The parameters are for atoms at rest. Velocities are for the γ ray of 89.4 keV. The coupling is eQVzz, for the excited level's tabulated quadrupole moment Q of +231 mb (Stone, IAEA, INDC(NDS)-0833, 2021).", "The isomer shift is against Ru metal, from the density at the nucleus by a straight line that is fitted to the measured shifts of 11 sites. Four of those are complex ions, which we calculated in salts of our own choice. We haven't compared this nucleus's calculated couplings with measured ones.", "Spin–orbit coupling is left out, which can move the gradients at and beside Hf. In our tests it moved some heavy elements' by next to nothing, and Bi's in Bi₂Se₃ by over half."], "values": {"sites": {"Ru": {"isomer_shift_mm_per_s": -0.08, "quadrupole_coupling_mm_per_s": -0.03, "Vzz_1e21_V_per_m2": -0.45, "asymmetry": 0, "Vzz_axis": "along c"}}}, "structure": {"cell": {"a": 3.239, "c": 10.686}, "sites": [["Hf", "1a", 0, 0, 0], ["Hf", "2g", 0, 0, 0.3012], ["Zr", "1d", 0.5, 0.5, 0.5], ["Ru", "2h", 0.5, 0.5, 0.151]], "relaxed_in": "r²SCAN", "starting_structure": "a calculated one from the Alexandria database"}, "ground_state": {"method": "r²SCAN", "program": "dft", "energy_above_hull_meV_per_atom": 41, "magnetic_order": "none"}, "notes_on_the_results": {"notes": ["By Löwdin's projections, Ru's d orbitals hold 7.42 electrons, and dxy + dx²−y² − (dxz + dyz)/2 − dz² is −0.02, with z along the axis of Vzz. These counts move charge from anions to cations, so they compare only between sites with like neighbours, and to about 0.03 electron. A positive imbalance makes Vzz more positive, but uneven p orbitals, which aren't counted, often outweigh it."]}, "run_times": {"this_property": ["r²SCAN single point with electric field gradients (6 atoms, 3,380 k-points): 14 s on 16 vCPUs (AMD EPYC).", "r²SCAN single point with electric field gradients (6 atoms, 1,568 k-points): 27 s on 4 vCPUs (AMD EPYC).", "r²SCAN single point (6 atoms, 768 k-points): 18 s on 4 vCPUs (AMD EPYC).", "Together these used 6.7 vCPU-minutes."]}}